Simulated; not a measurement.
{"formula": "Ba2CaF6", "space_group": "Immm", "property": "point defect", "of": {"defect": "Y on Ba's site"}, "method": {"name": "r²SCAN supercell at one k-point, searched from several starting structures in PBEsol, corrected for its size, and set against HSE06's band edges", "program": "VASP 6.6.1, with our DFT code for the band edges and the permittivity, and pydefect 0.10.1 for the correction"}, "notes": ["Charges from +1 to −3 were calculated, in a supercell of 72 atoms whose images lie 10.3 Å apart. There, at one mean-value k-point, away from Γ, VASP relaxed 22 defect structures with PBEsol, and then, with r²SCAN, the best at each charge that the defect held. A relaxation stops, often at its first step in the second functional, once it is predicted to gain under 4 meV more in the first or 8 meV in the second, and that gain is counted. One that runs out of steps may have up to 50 meV left. The size correction (after Kumagai and Oba) uses a static permittivity of 7.6 to 11.1 by axis.", "The remaining notes are on the crystal's structure and ground state.", "The gap of a halide in r²SCAN is typically 25 to 35% too narrow, by our tests."], "caution": "Some of these results are doubtful; see the notes after them.", "structure": {"cell": {"a": 4.219, "b": 5.993, "c": 12.493}, "sites": [["Ba", "4i", 0, 0, 0.3368], ["Ca", "2a", 0, 0, 0], ["F", "4h", 0, 0.278, 0.5], ["F", "8l", 0, 0.2347, 0.1536]], "relaxed_in": "r²SCAN", "starting_structure": "a calculated one from the Alexandria database"}, "values": {"host_band_gap_eV": 8.66, "stable_charges": [1, 0, -1, -2], "transition_levels": [{"charges": "+1/0", "above_valence_band_eV": 7.83, "below_conduction_band_eV": 0.83}, {"charges": "0/-1", "above_valence_band_eV": 8.0, "below_conduction_band_eV": 0.66}, {"charges": "-1/-2", "above_valence_band_eV": 8.26, "below_conduction_band_eV": 0.4}], "formation_energy_with_fermi_level_at_valence_band_top_eV": {"+1": -7.13, "0": 0.69, "-1": 8.69, "-2": 16.95, "-3": 25.66}, "formation_energy_with_fermi_level_in_mid_gap_eV": -2.8, "growth_for_these_energies": {"favours_the_defect": "most", "chemical_potentials_from_elements_at_0_K_eV": {"Y": 0.0, "Ba": -0.37}, "in_equilibrium_with": ["the phases into which the crystal would decompose, in its place", "elemental Y", "solid BaF₂ from the Materials Project", "solid Ba₄Y₃F₁₇ from the Materials Project"]}, "unpaired_electrons": {"+1": 0, "0": 1, "-1": 0, "-2": 1}, "capture_of_a_carrier": {"charge_before": 0, "captures": "hole", "zero_phonon_line_eV": 7.83, "relaxation_energy_eV": 2.4, "mean_phonon_energy_meV": null, "huang_rhys_factor": null, "classical_barrier_to_nonradiative_capture_eV": null, "emission_peak_if_radiative_eV": 5.43, "emission_width_at_300_K_eV": 0.86}}, "ground_state": {"method": "r²SCAN", "program": "our DFT code", "energy_above_hull_meV_per_atom": 43, "magnetic_order": "none"}, "notes_on_the_results": {"notes": ["Aligned by the mean electrostatic potential, HSE06's valence-band top lies 1.02 eV below r²SCAN's, and its conduction-band bottom 0.39 eV above r²SCAN's, whose gap is 7.25 eV with the supercell's settings. Unless it is said below, a deep level stays put while those edges move, so its depth changes by that edge's shift.", "At a charge of +1, it has 8 F at 2.26 to 2.44 Å, where Ba had 8 F at 2.63 to 2.69 Å. At a charge of 0, with one unpaired electron and 51% of the atoms' spin on one Y, it has 7 F at 2.20 to 2.40 Å, where Ba had 8 F at 2.63 to 2.69 Å (of which 1 F is now 4.61 Å away), and lies 0.3 Å off the site, and 4 F atoms have moved 1.5 to 1.7 Å off their sites. At a charge of −1, it has 6 F at 2.28 to 2.32 Å, where Ba had 8 F at 2.63 to 2.69 Å (of which 2 F are now 4.50 to 4.87 Å away), and 2 F atoms have moved 1.6 to 2.0 Å away from the defect's site. At a charge of −2, with one unpaired electron and 60% of the atoms' spin on four Ba, it has 6 F at 2.25 to 2.33 Å, where Ba had 8 F at 2.63 to 2.69 Å (of which 2 F are now 4.55 to 4.85 Å away), and 2 F atoms have moved 1.6 to 2.0 Å away from the defect's site.", "These energies put the crystal 43 meV per atom above its competing phases of other formulas, so it is taken as level with them, which narrows the chemical potentials' range or fixes them.", "At a charge of 0 the defect can capture a hole from the valence-band top, which frees 7.83 eV. The atoms then rearrange, by 14.8 amu^½ Å in mass-weighted distance, and give 2.40 eV to phonons, so the emission peaks at 5.43 eV. Of that relaxation, 0.62 eV is the correction for the cell's size, mostly for the ions' polarisation beyond it. The motion and its forces are only those within the cell. An atom moves by 1.5 Å or more, so that distance is too long if a like site lies nearer. By the forces that set off that motion, the phonons' mean energy is 24 meV, and so the Huang–Rhys factor is 99. That makes the band 0.57 eV wide at half its height in the cold, and 0.86 eV at 300 K. The two states' parabolas cross 3.1 eV up, which is the classical barrier to capture without light. Any error in HSE06's gap passes into these energies. One pair of parabolas doesn't describe so long a move, so the phonons' energy, the Huang–Rhys factor and the barrier can't be trusted. The hole is taken from its band's edge, though by this method it first traps itself in this crystal, by 2.13 eV, which would lower the zero-phonon line by as much. In our tests in GaN, this method's emission peaks were 0.15 to 0.9 eV too low.", "F₂ is taken as no richer than at 1000 K and 1 bar, and all else is at 0 K. With the Fermi level less than 7.13 eV above the valence-band top, or less than 0.18 eV below the conduction-band bottom, its energy is below zero, so it would form until it had pushed the Fermi level back.", "By this method, the last electron at a charge of −1 and −2 is bound hardly more deeply, if at all, than one that traps itself in the perfect crystal, which gains perhaps 0.68 eV with its self-interaction avoided. So it may belong or pass to the host, and those charges may not be stable. The charge 0 is stable by only 0.09 eV, which is within this method's error, so it may not be stable at all. This Y has its usual valence at a charge of +1, so at −2 the last electrons may be trapped on the host's atoms beside it. Only the nearest neighbours are listed, so longer bonds may be left out. Where Y has a partly filled d shell, its levels are less sure, since r²SCAN misplaces such a shell. HSE06 often makes so wide a gap too narrow, by a few tenths of an eV or, in the widest, by over 2 eV, so levels may lie further from one edge or both than is given, and one just inside the true gap may be missed. The edges' error also passes into the formation energies of charged states, and of those with a shallow or localised carrier."], "on_the_method": {"known_error": "Twenty donors' levels were 0.15 eV from measured ones on average, but the seven deeper than 0.1 eV were 0.4 off and the worst 1.4; formation energies were 0.5 eV off for Schottky and Frenkel pairs, nearly all in halides, and a like calculation of neutral oxygen vacancies was 0.8 eV off."}}, "run_times": {"this_property": ["Our DFT code, r²SCAN single point (9 atoms, 64 k-points): 6 s on 4 vCPUs (Intel Xeon).", "Our DFT code, HSE06 single point with band energies (9 atoms, 48 k-points, bands at 5 k-points): 29 s on 16 vCPUs (AMD EPYC).", "Our DFT code, r²SCAN single point with band energies (9 atoms, 135 k-points, bands at 4 k-points): 9 s on 4 vCPUs (Intel Xeon).", "Our DFT code, r²SCAN DFPT Γ-point phonons, permittivity and Born charges with their ground state (9 atoms, 64 k-points, further k-points of its own for the field's response): 17 s on 16 vCPUs (AMD EPYC).", "pydefect, finite-size charge corrections, 25 runs: 2 to 4 s each on 4 vCPUs, summing to 52 s.", "Its runs, timed or not, include those on the perfect crystal, and any on an element, but not those behind its hull of competing phases."]}}